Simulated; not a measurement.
{"formula": "CsScPo2", "space_group": "P6_3/mmc", "property": "relaxed structure and formation energy", "method": {"name": "r²SCAN+rVV10", "program": "our DFT code", "known_error": "On compounds with a large volume per atom in our tests, it missed measured formation enthalpies by 0.06 eV per atom and volumes by 1.7% on average."}, "notes": ["A learned potential took the relaxation's first steps, and DFT finished it. No distortion of lower symmetry was looked for, except any that an order of spins or orbitals brings, so the crystal may be unstable against one.", "The values with spin–orbit coupling rest on a further run, with no atom moved. All the others leave it out. In our tests on six compounds, our DFT code and VASP differed by 0.01 eV per atom on average in the coupling's effect on the formation energy.", "The hull is built from a list of measured and predicted phases of these elements, in the same method. Most of those were relaxed by a learned potential and then loosely by DFT, which in a few left the potential's cell as it was.", "In our tests the cohesive energies of 22 transition metals missed by 0.4 eV per atom on average, and a compound carries its elements' errors in proportion.", "Without spin–orbit coupling, which lowers free atoms of Tl, Pb, Bi and Po, the cohesive energy is too high.", "The density takes Po's mass number as 209.", "Our list of phases has no other structure of this formula, so none was compared.", "Nearly all the compounds of Po from which the hull is built are copies of like elements' compounds, so a missing competing phase is likelier than usual.", "Polonium has no stable isotope, so this crystal is radioactive.", "Without spin–orbit coupling, the gap in r²SCAN+rVV10 of a compound of Pb, Bi or Po can be far wider than the real one, as it is in PbTe and Bi₂Te₃.", "With spin–orbit coupling a gap in r²SCAN+rVV10 is usually too narrow, so it needn't be nearer the real one than the gap without."], "structure": {"cell": {"a": 4.422, "c": 17.921}, "sites": [["Cs", "2c", "1/3", "2/3", 0.25], ["Sc", "2a", 0, 0, 0], ["Po", "4f", "1/3", "2/3", 0.5924]], "relaxed_in": "r²SCAN+rVV10", "before_relaxation": {"source": "a guess, made by putting other elements into another crystal's structure, with its cell estimated from like compounds, by learned potentials and a fit to DFT's volumes", "space_group": "P6_3/mmc", "cell": {"a": 4.441, "c": 18.111}, "sites": [["Cs", "2c", "1/3", "2/3", 0.25], ["Sc", "2a", 0, 0, 0], ["Po", "4f", "1/3", "2/3", 0.5918]]}}, "values": {"formation_energy_eV_per_atom": -1.216, "energy_above_hull_meV_per_atom": 0, "cohesive_energy_eV_per_atom": 3.69, "band_gap_eV": 0.93, "gap_is_direct": false, "least_direct_gap_eV": 1.4, "density_g_per_cm3": 6.52, "volume_Å3_per_atom": 37.94, "magnetic_order": "none", "formation_energy_with_spin_orbit_eV_per_atom": -1.117, "band_gap_with_spin_orbit_eV": 0.14, "least_direct_gap_with_spin_orbit_eV": 0.61, "dimensions_of_bonding": 3, "is_polar": false, "nearest_neighbours_Å": {"Sc–Po": 3.04, "Cs–Po": 3.81}, "neighbours": {"Cs": "6 Po at 3.81 Å and 6 Cs at 4.42 Å [anticuboctahedron]", "Sc": "6 Po at 3.04 Å [octahedron, angles 87 to 93°]", "Po": "3 Sc at 3.04 Å and 3 Cs at 3.81 Å"}, "lowest_mixture_of_other_formulas": [{"formula": "CsSc5Po8", "space_group": "C2/m", "share_of_atoms": 0.5, "formation_energy_eV_per_atom": -1.177, "structure_is_by_analogy": true}, {"formula": "Cs3ScPo3", "space_group": "C2/m", "share_of_atoms": 0.5, "formation_energy_eV_per_atom": -1.188, "structure_is_by_analogy": true}], "energy_above_that_mixture_meV_per_atom": -34}, "notes_on_the_results": {"notes": ["The formation energy is relative to bcc Cs, hcp Sc (ferromagnetic in r²SCAN+rVV10, unlike the real metal; the moments lower that metal by about 40 meV per Sc atom) and simple cubic Po.", "The relaxed crystal is itself among the listed phases, one built by analogy with a form of CsScTe₂.", "No moments survive from a start with parallel spins.", "The band gap is indirect, from Γ to M. The least direct gap lies at Γ."]}, "run_times": {"relaxation_and_ground_state": ["The learned potential PET-MAD, first guess at the structure, which DFT may not use (8 atoms): 13 s on 4 vCPUs (AMD EPYC).", "Our DFT code, r²SCAN+rVV10 single point, 3 runs (8 atoms): from 33 s (72 k-points) to 71 s (400 k-points) on 4 vCPUs (Intel Xeon), summing to 2.7 min.", "Our DFT code, r²SCAN+rVV10 relaxation (8 atoms, 98 k-points, 10 steps): 3.7 min on 4 vCPUs (Intel Xeon).", "Our DFT code, r²SCAN+rVV10 relaxation (8 atoms, 243 k-points, 4 steps): 27 s on 16 vCPUs (Intel Xeon).", "Our DFT code, r²SCAN+rVV10 single point with band energies, 2 runs (8 atoms, 98 k-points): 35 s (bands at 8 k-points) and 55 s (bands at 53 k-points) on 4 vCPUs (Intel Xeon).", "Our DFT code, r²SCAN+rVV10+SOC single point with band energies, 2 runs (8 atoms, 72 k-points): 61 s (bands at 10 k-points) and 2.7 min (with a search for the band edges over many further k-points) on 16 vCPUs (Intel Xeon).", "Together these used 99 vCPU-minutes."]}}